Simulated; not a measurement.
{"formula": "MgFeIr2", "space_group": "Fm-3m", "property": "magnetic ground state among collinear orders", "method": {"name": "r²SCAN", "program": "dft", "known_error": "On metals of V to Ni other than oxides and halides in our tests, it told rightly whether a magnet has a net moment or is an antiferromagnet in 82 of 96, made strong magnets' net moments 14% too large on average, and gave moments to 13 of 22 that have no magnetic order. Its competing phases and elements may have used any of our builds. Put on one zero, their energies agreed within 0.13 meV per atom in nine of ten, but about one magnetic run in fifty ended in another state."}, "notes": ["The moments are spins alone, and a site's is that within a sphere whose radius is about 0.4 of its atom's shortest bond.", "The values with spin–orbit coupling rest on a further run, with no atom moved and the spins started along c. All the others leave it out.", "The polarisation is averaged over about 0.1 eV.", "Moments that are too large can reverse the polarisation's sign, as they do in iron.", "r²SCAN puts the magnetic metals Cr, Fe and Co too low in energy beside many of their compounds, so one that has been made can seem unstable, most of all where that element is among its competing phases.", "In our tests r²SCAN made most magnetic metals' net moments too large, a few by over half. A weak moment can be several times too large, and even a large one may not be real."], "caution": "Some of these results are doubtful; see the notes after them.", "values": {"magnetic_order": "ferromagnetic", "kind_of_order_is_decided_in_this_method": true, "net_moment_μB_per_formula_unit": 4.18, "magnetisation_T": 0.87, "site_moments_μB": {"Fe": 3.42, "Ir": 0.47}, "spin_polarisation_at_fermi_level_percent": 51, "with_spin_orbit": {"sizes_of_spin_moments_μB": {"Fe": 3.4, "Ir": 0.45}, "net_spin_moment_μB_per_formula_unit": 4.15}, "without_it_on_the_same_k_points": {"sizes_of_spin_moments_μB": {"Fe": 3.42, "Ir": 0.46}, "net_spin_moment_μB_per_formula_unit": 4.17}, "list_of_orders": [{"order": "parallel spins", "energy_meV_per_magnetic_atom": 0}, {"order": "spins opposed in 1/4 of the Fe–Fe pairs at 4.29 Å and half at 6.06 Å", "energy_meV_per_magnetic_atom": 33}, {"order": "spins opposed in half of the Fe–Fe pairs at 4.29 Å and all at 6.06 Å", "energy_meV_per_magnetic_atom": 127}, {"order": "spins opposed in 2/3 of the Fe–Fe pairs at 4.29 Å and none at 6.06 Å", "energy_meV_per_magnetic_atom": 154}]}, "structure": {"cell": {"a": 6.065}, "sites": [["Mg", "4a", 0, 0, 0], ["Fe", "4b", 0.5, 0.5, 0.5], ["Ir", "8c", 0.25, 0.25, 0.25]], "relaxed_in": "r²SCAN", "starting_structure": "a calculated one from the Open Quantum Materials Database"}, "ground_state": {"method": "r²SCAN", "program": "dft", "energy_above_hull_meV_per_atom": 16}, "notes_on_the_results": {"notes": ["By their coarse meshes of k-points, the list's energies can be several meV off.", "This is the lowest state found from seven collinear starts. The list's distances and energies, per Fe, are from rougher runs with fewer k-points, on the structure relaxed from parallel spins. With the two compared states relaxed and with the full k-points, the best other state lies 34 meV per Fe higher. The best other state turns over less often than the simplest orders do, as with two layers up and two down, or unevenly, as with one spin in four. Against parallel spins, the lowest of the simplest lies at +128 meV per Fe with the full k-points. The list leaves out further states, from +174 up."]}}